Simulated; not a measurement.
{"material": "Pd(001) on SrO(110) (rock salt structure)", "family": "metal films on oxides and halides", "design": {"metal": "Pd(001)", "substrate": "SrO(110)"}, "interface": "Pd(001) on SrO(110) (rock salt structure)", "metal_structure": "fcc", "model": "A clean film on a clean face, at 0 K. It is strained to a common cell with at least six of its atoms to a layer, and never to a smaller one or a multiple of that, even where the two lattices match, so it usually meets the face at many different sites. The work of adhesion is the work to part them, or twice the metal's surface energy if that is less. The contact angle follows from it by the Young–Dupré equation.", "method": "r²SCAN+rVV10 with PAW at 450 eV, in the DFT code. The learned potential PET-MAD searched for the face's reconstruction and the film's placing, and DFT relaxed the lowest that it found, with the ceramic's lower half held and the film's outer layers rigid. There is no dipole correction. Each material's crystal and surface energy, and an insulator's band edges, were calculated once beforehand, and aren't among this design's timed runs.", "check_against_measurements": {"summary": "The work of adhesion was compared with published wetting, mostly read at second hand (Harding 1970, Ogino 1973, Li 1992, Gladkikh 2015, and others). Nearly all is of liquid drops, whose works were divided by 0.78, the median ratio of the liquids' measured tensions to the calculated surface energies. On 46 pairs, changes were 0.73 J/m² off, against 0.84 for predicting none, but changes of substrate alone were no better than predicting none, and Fe, Co and Ni on silica came out about 1 J/m² too low. So the least change is supported only for a change of metal. A single contact angle, fitted to all pairs, does better, at 0.60. Pairs that reacted in the laboratory were left out, though some are allowed here, such as Ti on MgO. The angle was not scored, and the height and the barrier are unchecked. Three pairs that were found later, on Y₂O₃ and BaTiO₃, were missed by 0.4 to 0.6 J/m², and leave those figures nearly as they are. Only 16 of the listed crystals were compared, so the rest are unchecked, as are films of Sb, Bi and compounds.", "properties": {"work of adhesion": {"bar": "missed, with an error in a change of 0.73 J/m² where at most 0.45 was allowed, and 73% of signs right where 80% were needed", "least_change_taken_as_resolved": "0.8 J/m²"}}, "failed": {"a work of adhesion's change between two substrates": "an error in a change of 0.68 J/m², against a bar of 0.45 and 0.60 for predicting no change"}}, "work_of_adhesion_J_per_m2": 1.57, "work_to_part_J_per_m2": 1.57, "work_to_part_before_sides_relax_J_per_m2": 2.0, "work_to_part_by_PET_MAD_J_per_m2": 1.18, "given_back_as_sides_relax_J_per_m2": {"film": 0.36, "ceramic": 0.07}, "contact_angle_degrees": 104, "metal_surface_energy_J_per_m2": 2.1, "ceramic_surface_energy_mean_of_both_faces_J_per_m2": 1.51, "first_layer_above_highest_ceramic_atom_angstrom": 2.28, "first_layer_to_nearest_ceramic_atom": {"Pd–O": {"least_angstrom": 2.1, "mean_angstrom": 2.86, "film_atoms": 12, "film_atoms_near_the_least": 5, "near_means_within_angstrom": 0.35}, "Pd–Sr": {"least_angstrom": 2.73, "mean_angstrom": 3.0, "film_atoms": 12, "film_atoms_near_the_least": 9, "near_means_within_angstrom": 0.35}}, "in_the_top_angstrom_of_a_cell_of_the_bare_face": "1 Sr and 1 O", "area_angstrom2": 93.4, "film_principal_strains": [0.0442, -0.0155], "angle_as_laid_between_film_shortest_in_plane_bond_and_face_shortest_repeat_degrees": 27.9, "k_mesh": [4, 2, 1], "electron_barrier_with_HSE06_edges_eV": 2.37, "ceramic_HSE06_gap_on_its_mesh_eV": 4.79, "barrier_range_over_the_middle_atoms_eV": 0.67, "barrier_definition": "The bulk's HSE06 conduction edge, lined up on the electrostatic potential at the slab's middle atoms, less the slab's r²SCAN+rVV10 Fermi level. The range is the span of those atoms' line-ups. That span is between single sites of a thin, relaxed slab, and isn't the mean's error. In 173 test designs the innermost atoms alone moved the mean by at most about 0.25 eV.", "bulk_HSE06_and_r2SCAN_edges_seconds_on_16_CPUs": 6, "structure_relaxed_by_PET_MAD": {"cell_angstrom": [[3.635, 5.14, 0.0], [-10.904, 10.281, 0.0], [0.0, 0.0, 26.301]], "elements": ["O", "O", "O", "O", "O", "Sr", "Sr", "Sr", "Sr", "Sr", "O", "O", "O", "O", "O", "Sr", "Sr", "Sr", "Sr", "Sr", "O", "O", "O", "O", "O", "Sr", "Sr", "Sr", "Sr", "Sr", "O", "O", "O", "O", "O", "Sr", "Sr", "Sr", "Sr", "Sr", "O", "O", "O", "O", "O", "Sr", "Sr", "Sr", "Sr", "Sr", "Pd", "Pd", "Pd", "Pd", "Pd", "Pd", "Pd", "Pd", "Pd", "Pd", "Pd", "Pd", "Pd", "Pd", "Pd", "Pd", "Pd", "Pd", "Pd", "Pd", "Pd", "Pd", "Pd", "Pd", "Pd", "Pd", "Pd", "Pd", "Pd", "Pd", "Pd", "Pd", "Pd", "Pd", "Pd", "Pd", "Pd", "Pd", "Pd", "Pd", "Pd", "Pd", "Pd", "Pd", "Pd", "Pd", "Pd", "Pd"], "positions_angstrom": [[-7.27, 12.85, 5.587], [-3.635, 7.71, 5.587], [-7.27, 7.71, 5.587], [-0.0, 2.57, 5.587], [-0.0, 7.71, 5.587], [-7.271, 10.28, 5.5], [-3.636, 5.14, 5.5], [-3.636, 10.28, 5.5], [3.634, 5.14, 5.5], [-0.001, 5.14, 5.5], [-5.453, 10.28, 7.137], [-1.818, 5.14, 7.137], [-1.818, 10.28, 7.137], [-9.088, 10.28, 7.137], [1.816, 5.14, 7.137], [-5.453, 12.85, 7.178], [-1.818, 7.71, 7.178], [-5.453, 7.71, 7.178], [1.817, 2.57, 7.178], [-1.818, 2.57, 7.178], [-7.27, 12.851, 9.046], [-3.635, 7.71, 9.046], [-7.27, 7.71, 9.046], [-0.0, 2.57, 9.046], [-0.0, 7.71, 9.046], [-7.27, 10.281, 9.046], [-3.635, 5.14, 9.046], [-3.635, 10.281, 9.046], [0.0, 0.0, 9.046], [-0.0, 5.14, 9.046], [-5.451, 10.296, 10.865], [-1.827, 5.155, 10.827], [-5.424, 5.146, 10.851], [-9.132, 10.257, 10.88], [1.804, 5.138, 10.842], [-5.454, 12.834, 10.947], [-1.791, 7.729, 10.874], [-5.414, 7.711, 10.864], [1.759, 2.561, 10.907], [-1.831, 2.581, 10.867], [-7.37, 12.797, 12.616], [-3.568, 7.755, 12.554], [-7.143, 7.665, 12.589], [-0.113, 2.661, 12.608], [0.015, 7.701, 12.582], [-7.305, 10.266, 12.579], [-3.593, 5.166, 12.597], [-3.601, 10.263, 12.61], [-0.082, -0.048, 12.608], [-0.026, 5.186, 12.576], [5.211, 9.9, 15.075], [2.948, 8.202, 14.603], [0.309, 7.47, 14.641], [1.71, 10.909, 15.049], [-1.164, 9.753, 15.1], [0.194, 13.094, 14.628], [-2.51, 12.629, 14.477], [-0.896, 16.205, 15.211], [-3.275, 15.057, 15.294], [-5.578, 13.658, 15.016], [-4.404, 17.763, 14.647], [4.216, 5.924, 15.17], [3.406, 4.026, 16.922], [4.655, 7.903, 16.886], [2.168, 6.661, 16.869], [3.411, 10.407, 16.948], [0.965, 9.075, 16.842], [2.135, 12.938, 16.876], [-0.264, 11.632, 16.866], [-2.704, 10.439, 17.003], [-1.338, 14.121, 16.844], [-3.819, 12.997, 16.971], [-2.704, 16.961, 16.983], [-5.076, 15.588, 17.058], [5.216, 9.784, 18.855], [2.793, 8.499, 18.855], [0.37, 7.214, 18.855], [1.582, 11.07, 18.855], [-0.842, 9.784, 18.855], [0.37, 13.64, 18.855], [-2.053, 12.355, 18.855], [-0.842, 16.21, 18.855], [-3.265, 14.925, 18.855], [-5.688, 13.64, 18.855], [-4.476, 17.495, 18.855], [4.005, 5.929, 18.855], [3.399, 4.002, 20.801], [4.61, 7.857, 20.801], [2.187, 6.572, 20.801], [3.399, 10.427, 20.801], [0.976, 9.142, 20.801], [2.187, 12.997, 20.801], [-0.236, 11.712, 20.801], [-2.659, 10.427, 20.801], [-1.448, 14.282, 20.801], [-3.871, 12.997, 20.801], [-2.659, 16.852, 20.801], [-5.082, 15.567, 20.801]]}, "structure_relaxed_by_DFT": {"cell_angstrom": [[3.635, 5.14, 0.0], [-10.904, 10.281, 0.0], [0.0, 0.0, 26.301]], "elements": ["O", "O", "O", "O", "O", "Sr", "Sr", "Sr", "Sr", "Sr", "O", "O", "O", "O", "O", "Sr", "Sr", "Sr", "Sr", "Sr", "O", "O", "O", "O", "O", "Sr", "Sr", "Sr", "Sr", "Sr", "O", "O", "O", "O", "O", "Sr", "Sr", "Sr", "Sr", "Sr", "O", "O", "O", "O", "O", "Sr", "Sr", "Sr", "Sr", "Sr", "Pd", "Pd", "Pd", "Pd", "Pd", "Pd", "Pd", "Pd", "Pd", "Pd", "Pd", "Pd", "Pd", "Pd", "Pd", "Pd", "Pd", "Pd", "Pd", "Pd", "Pd", "Pd", "Pd", "Pd", "Pd", "Pd", "Pd", "Pd", "Pd", "Pd", "Pd", "Pd", "Pd", "Pd", "Pd", "Pd", "Pd", "Pd", "Pd", "Pd", "Pd", "Pd", "Pd", "Pd", "Pd", "Pd", "Pd", "Pd"], "positions_angstrom": [[-7.27, 12.85, 5.587], [-3.635, 7.71, 5.587], [-7.27, 7.71, 5.587], [-0.0, 2.57, 5.587], [-0.0, 7.71, 5.587], [-7.271, 10.28, 5.5], [-3.636, 5.14, 5.5], [-3.636, 10.28, 5.5], [3.634, 5.14, 5.5], [-0.001, 5.14, 5.5], [-5.453, 10.28, 7.137], [-1.818, 5.14, 7.137], [-1.818, 10.28, 7.137], [-9.088, 10.28, 7.137], [1.816, 5.14, 7.137], [-5.453, 12.85, 7.178], [-1.818, 7.71, 7.178], [-5.453, 7.71, 7.178], [1.817, 2.57, 7.178], [-1.818, 2.57, 7.178], [-7.27, 12.851, 9.046], [-3.635, 7.71, 9.046], [-7.27, 7.71, 9.046], [0.0, 2.57, 9.046], [0.0, 7.71, 9.046], [-7.27, 10.281, 9.046], [-3.635, 5.14, 9.046], [-3.635, 10.281, 9.046], [0.0, 0.0, 9.046], [0.0, 5.14, 9.046], [-5.438, 10.293, 10.863], [-1.823, 5.156, 10.84], [-5.413, 5.148, 10.854], [-9.121, 10.254, 10.888], [1.807, 5.13, 10.853], [-5.445, 12.829, 10.924], [-1.786, 7.727, 10.86], [-5.403, 7.715, 10.85], [1.761, 2.556, 10.908], [-1.826, 2.578, 10.86], [-7.351, 12.781, 12.6], [-3.563, 7.773, 12.538], [-7.118, 7.667, 12.577], [-0.121, 2.652, 12.608], [0.028, 7.701, 12.563], [-7.275, 10.243, 12.555], [-3.591, 5.171, 12.586], [-3.576, 10.286, 12.575], [-0.065, -0.06, 12.586], [-0.022, 5.182, 12.567], [5.238, 9.829, 15.033], [2.894, 8.255, 14.607], [0.303, 7.414, 14.626], [1.662, 10.956, 15.027], [-1.077, 9.751, 15.086], [0.242, 13.19, 14.612], [-2.45, 12.578, 14.492], [-0.944, 16.236, 15.13], [-3.296, 15.026, 15.24], [-5.619, 13.675, 14.971], [-4.417, 17.69, 14.64], [4.133, 5.931, 15.145], [3.406, 3.991, 16.89], [4.628, 7.891, 16.847], [2.133, 6.633, 16.824], [3.408, 10.405, 16.862], [0.996, 9.071, 16.798], [2.143, 12.944, 16.841], [-0.298, 11.675, 16.829], [-2.728, 10.436, 16.902], [-1.37, 14.15, 16.804], [-3.844, 12.992, 16.918], [-2.719, 16.939, 16.928], [-5.09, 15.599, 16.978], [5.206, 9.783, 18.771], [2.783, 8.498, 18.771], [0.36, 7.213, 18.771], [1.572, 11.068, 18.771], [-0.852, 9.783, 18.771], [0.36, 13.638, 18.771], [-2.063, 12.353, 18.771], [-0.852, 16.208, 18.771], [-3.275, 14.923, 18.771], [-5.698, 13.638, 18.771], [-4.486, 17.493, 18.771], [3.995, 5.928, 18.771], [3.389, 4.0, 20.717], [4.6, 7.855, 20.717], [2.177, 6.57, 20.717], [3.389, 10.425, 20.717], [0.966, 9.14, 20.717], [2.177, 12.996, 20.717], [-0.246, 11.71, 20.717], [-2.669, 10.425, 20.717], [-1.458, 14.28, 20.717], [-3.881, 12.996, 20.717], [-2.669, 16.851, 20.717], [-5.092, 15.566, 20.717]]}, "run_times": ["search of a film's placings with PET-MAD (98 atoms): 62 s on 16 vCPUs (AMD EPYC).", "r²SCAN+rVV10 relaxation of a slab, 5 runs (48 to 98 atoms): 53 to 647 s each on 16 vCPUs (AMD EPYC, Intel Xeon).", "r²SCAN+rVV10 levels of a slab (98 atoms): 79 s on 16 vCPUs (AMD EPYC)."]}